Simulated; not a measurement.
{"formula": "Zr2ZnP", "space_group": "Amm2", "property": "Bader charges", "method": {"name": "r²SCAN, with Bader's analysis of the density", "program": "our DFT code", "known_error": "In our tests on over 100 crystals, our DFT code's and VASP's mean charges of an element differed by 0.01 e in the median, and by about 0.3 e at most, in perchlorates, where our DFT code's match a calculation with all the electrons."}, "notes": ["A Bader charge is not an oxidation state: in a salt it's usually smaller, and in an alloy it also counts how the atoms share the space.", "Our own script averages the atoms' charges, and gives any maximum of the density on a bond between two like atoms of a non-metal or metalloid to those atoms.", "Electrons between the atoms, as in an electride, count as an atom's unless the density has a maximum there."], "values": {"mean_charges_e": {"Zr": 1.33, "Zn": -0.94, "P": -1.72}, "mean_basin_volumes_Å3": {"Zr": 15.7, "Zn": 17.5, "P": 21.5}}, "structure": {"cell": {"a": 3.743, "b": 3.751, "c": 10.035}, "sites": [["Zr", "2a", 0, 0, 0], ["Zr", "2b", 0.5, 0, 0.2954], ["Zn", "2a", 0, 0, 0.7258], ["P", "2b", 0.5, 0, 0.57]], "relaxed_in": "r²SCAN", "starting_structure": "a calculated one from the Alexandria database"}, "ground_state": {"method": "r²SCAN", "program": "our DFT code", "energy_above_hull_meV_per_atom": 68, "magnetic_order": "none"}, "run_times": {"this_property": ["Our DFT code, r²SCAN single point with Bader charges (4 atoms, 3,240 k-points): 34 s on 4 vCPUs (AMD EPYC)."]}}